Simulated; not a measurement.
{"formula": "PtCu4Au3", "space_group": "I4/mmm", "property": "optical response and colour of a metal", "method": {"name": "r²SCAN", "program": "dft", "known_error": "In our tests on 21 metals, its reflectance near 633 nm missed the measured one by 4 percentage points in the median, but by 19 to 28 in copper, TiN and AuAl₂, and in an earlier test by 38 in VN."}, "notes": ["The spectrum is that of independent particles, without local fields or spin–orbit coupling. The free electrons' damping isn't calculated, but taken as 0.1 eV. The transitions between bands are smeared by 0.1 eV, and their lifetimes, which would smooth peaks and dips, are left out.", "A reflectance is a flat surface's at normal incidence, and the colour is that of its mirror reflection in daylight. They and ε are means over polarisations. The film is free-standing and has that mean ε, and the sunlight is AM1.5G. The sphere is far smaller than the wavelength, and a value for a range is a mean over photon energy.", "r²SCAN puts the filled d bands of Cu and Au too high, so any transitions from them begin too low, in a true metal by some tenths of an eV.", "The lowest plasmon is taken as the first energy at which ε₁ rises through zero with an ε₂ under 2, or under 5 if that zero is sharp."], "structure": {"cell": {"a": 3.993, "c": 14.257}, "sites": [["Pt", "2a", 0, 0, 0], ["Cu", "8g", 0, 0.5, 0.1226], ["Au", "2b", 0, 0, 0.5], ["Au", "4e", 0, 0, 0.2487]], "relaxed_in": "r²SCAN", "starting_structure": "a calculated one from the Alexandria database"}, "values": {"unscreened_plasma_energy_of_free_electrons_eV": 7.07, "least_unscreened_plasma_energy_over_polarisations_eV": 6.94, "polarisation_of_plasmon_and_onset": "none, as they are those of the mean ε", "lowest_plasmon_eV": null, "interband_onset_eV": null, "reflectance_percent": {"450 nm": 54, "550 nm": 63, "633 nm": 67, "650 nm": 68}, "permittivity_at_633_nm": {"ε1": -11, "ε2": 14}, "interband_ε2": {"0.5 eV": 25, "0.75 eV": 29, "1 eV": 26, "1.25 eV": 24, "1.5 eV": 20, "2 eV": 13, "3 eV": 8.7, "5 eV": 5.3}, "plasmonic_quality_−ε1/ε2_at_633_nm": 0.79, "colour_CIELAB": {"L*": 84, "a*": 0, "b*": 8, "C*": 8}, "sunlight_absorbed_by_an_opaque_piece_percent": 29, "daylight_through_a_10_nm_film_percent": 31, "width_of_hyperbolic_range_eV": 0.0, "absorption_of_a_small_sphere_in_water_um2_per_um3": {"400 to 700 nm": 23, "700 to 1350 nm": 3.9}, "mean_interband_ε2_from_800_to_2500_nm": 26}, "ground_state": {"method": "r²SCAN", "program": "dft", "energy_above_hull_meV_per_atom": 0, "magnetic_order": "none"}, "notes_on_the_results": {"notes": ["The free electrons' plasma energy is 7.07 eV (6.9 across c and 7.3 along c). The mean ε₁ first rises through zero at 6.26 eV, but with an ε₂ of 4.3 that is too damped to count as a plasmon. With such a loss a zero counts only if its width is under a fifth of its energy, and this one's width is more than that energy. The mean ε has no plasmon up to 24 eV.", "The mean ε₂ of the transitions between bands is already over 1 at 0.3 eV, the lowest energy that is looked at, so no onset is given.", "At 633 nm, depending on the polarisation, it reflects 69% across c and 63% along c, a contrast of 6 points.", "The absorption of a small sphere of it in water has no strong, clear peak between 0.5 and 5 eV, but rises to 84 μm² per μm³ by 5 eV. The sphere's plasmon needs ε₁ near −3.5 and a small ε₂.", "From 5.43 eV to 7.09 eV, ε₁ is negative for one polarisation and positive for another. But to count as hyperbolic it has to be larger in size than ε₂ in both, and no such range is 0.05 eV wide. Within that stretch it comes nearest at 5.75 eV, where ε is −0.56 + 4.7i across c and 0.49 + 4.2i along c."]}, "run_times": {"this_property": ["r²SCAN single point with independent-particle optics (8 atoms, 512 k-points, 119 bands, k·p interpolation between the k-points): 1.7 min on 4 vCPUs (AMD EPYC)."]}}